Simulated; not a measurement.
{"formula": "Na2Ba6Mn2Ta2O17", "space_group": "P-3m1", "property": "relaxed structure and formation energy", "method": {"name": "r²SCAN+U (U = 1.7 eV on Mn)", "program": "dft", "known_error": "On oxides and halides with a U in our tests, it missed measured formation enthalpies by 0.03 eV per atom and volumes by 1% on average. Its competing phases and elements may have used any of our builds. Put on one zero, their energies agreed within 0.13 meV per atom in nine of ten, but about one magnetic run in fifty ended in another state."}, "notes": ["A learned potential took the relaxation's first steps, and DFT finished it. No distortion of lower symmetry was looked for, except any that an order of spins or orbitals brings, so the crystal may be unstable against one.", "The values with spin–orbit coupling rest on a further run, with no atom moved and the spins started along c. All the others leave it out.", "The hull is built from a list of measured and predicted phases of these elements, in the same method. Most of those were relaxed by a learned potential and then loosely by DFT, which in a few left the potential's cell as it was.", "The energies of the metals with a U, and of O₂, F₂ and Cl₂, each have a shift that is fitted to measured formation enthalpies.", "A label such as Ba1 counts that element's sites, in the structure's order.", "In our tests on oxides, the gap in r²SCAN with a U missed measured ones by 0.5 eV on average, and was about as often too wide as too narrow.", "r²SCAN+U can choose the wrong magnetic order, or give one to a crystal that really has none."], "caution": "Some of these results are doubtful; see the notes after them.", "structure": {"cell": {"a": 5.85, "c": 14.77}, "sites": [["Na", "2c", 0, 0, 0.2478], ["Ba", "1a", 0, 0, 0], ["Ba", "1b", 0, 0, 0.5], ["Ba", "2d", "1/3", "2/3", 0.1568], ["Ba", "2d", "1/3", "2/3", 0.6862], ["Mn", "2d", "1/3", "2/3", 0.396], ["Ta", "2d", "1/3", "2/3", 0.9147], ["O", "2d", "1/3", "2/3", 0.5087], ["O", "3e", 0.5, 0, 0], ["O", "6i", 0.1778, 0.8222, 0.3531], ["O", "6i", 0.1772, 0.8228, 0.8427]], "relaxed_in": "r²SCAN+U (U = 1.7 eV on Mn)", "before_relaxation": {"source": "a calculated one from the Open Quantum Materials Database", "space_group": "P-3m1", "cell": {"a": 5.84, "c": 14.782}, "sites": [["Na", "2c", 0, 0, 0.2486], ["Ba", "1a", 0, 0, 0], ["Ba", "1b", 0, 0, 0.5], ["Ba", "2d", "1/3", "2/3", 0.1584], ["Ba", "2d", "1/3", "2/3", 0.6868], ["Mn", "2d", "1/3", "2/3", 0.3968], ["Ta", "2d", "1/3", "2/3", 0.9149], ["O", "2d", "1/3", "2/3", 0.5109], ["O", "3e", 0.5, 0, 0], ["O", "6i", 0.1759, 0.8241, 0.3527], ["O", "6i", 0.176, 0.824, 0.8422]]}}, "values": {"formation_energy_eV_per_atom": -2.828, "energy_above_hull_meV_per_atom": 0, "band_gap_eV": 2.21, "gap_is_direct": false, "least_direct_gap_eV": 2.28, "density_g_per_cm3": 6.12, "volume_Å3_per_atom": 15.09, "magnetic_order": "ferromagnetic", "kind_of_order_is_decided_in_this_method": false, "net_moment_μB_per_formula_unit": 4.0, "formation_energy_with_spin_orbit_eV_per_atom": -2.827, "band_gap_with_spin_orbit_eV": 2.18, "dimensions_of_bonding": 3, "is_polar": false, "nearest_neighbours_Å": {"Mn–O": 1.66, "Ta–O": 1.91, "Na–O": 2.24, "Ba–O": 2.62}, "neighbours": {"Na": "6 O (3 at 2.24 and 3 at 2.38 Å) [NaO₆ octahedron, angles 82 to 95°]", "Ba1": "12 O (6 at 2.92 and 6 at 2.94 Å) [BaO₁₂ cuboctahedron]", "Ba2": "12 O (6 at 2.82 and 6 at 3.38 Å)", "Ba3": "12 O (3 at 2.87, 6 at 2.93 and 3 at 3.30 Å) [BaO₁₂ cuboctahedron]", "Ba4": "10 O (1 at 2.62, 3 at 2.80 and 6 at 2.98 Å)", "Mn": "4 O (1 at 1.66 and 3 at 1.70 Å) [MnO₄ tetrahedron]", "Ta": "6 O (3 at 1.91 and 3 at 2.11 Å) [TaO₆ octahedron, uneven bonds]", "O1": "1 Mn at 1.66 Å and 4 Ba (1 at 2.62 and 3 at 3.38 Å)", "O2": "2 Ta at 2.11 Å (180° apart) and 4 Ba (2 at 2.87 and 2 at 2.92 Å)", "O3": "1 Mn at 1.70 Å, 1 Na at 2.38 Å and 4 Ba (1 at 2.82, 2 at 2.98 and 1 at 3.30 Å)", "O4": "1 Ta at 1.91 Å, 1 Na at 2.24 Å and 4 Ba (1 at 2.80, 2 at 2.93 and 1 at 2.94 Å)"}, "shortest_distances_of_other_pairs_Å": {"Ba–Ta": 3.37, "Na–Ba": 3.51, "Ba–Mn": 3.53}, "lowest_mixture_of_other_formulas": [{"formula": "Ba4Mn3O10", "space_group": "Cmce", "share_of_atoms": 0.391, "formation_energy_eV_per_atom": -2.608, "structure_is_from": "the Materials Project"}, {"formula": "NaBa4Ta3O12", "space_group": "P6_3mc", "share_of_atoms": 0.316, "formation_energy_eV_per_atom": -3.289, "structure_is_by_analogy": true}, {"formula": "Na3TaO4", "space_group": "C2/m", "share_of_atoms": 0.126, "formation_energy_eV_per_atom": -2.595, "structure_is_by_analogy": true}, {"formula": "BaO2", "space_group": "I4/mmm", "share_of_atoms": 0.103, "formation_energy_eV_per_atom": -2.186, "structure_is_from": "the Materials Project"}, {"formula": "NaBa3TaO6", "space_group": "R-3c", "share_of_atoms": 0.063, "formation_energy_eV_per_atom": -3.066, "structure_is_from": "the Materials Project"}], "energy_above_that_mixture_meV_per_atom": -21}, "notes_on_the_results": {"notes": ["Another state ties with parallel spins, which are shown by convention.", "The lowest orders that were compared lie within 1 meV per magnetic atom of each other, so in this method the crystal would order only below about 10 K, if at all, unless other pairs of spins couple more strongly.", "Through its 6 O, Na shares faces with 8 Ba, and corners with 3 Mn and 3 Ta. Through its 10 to 12 O, each Ba shares faces with 2 to 3 Na, 6 Ba, 0 to 1 Mn and 0 to 6 Ta, edges with 0 to 6 Ba and 0 to 6 Mn, and corners with 6 to 12 Ba and 0 to 1 Mn. Through its 4 O, Mn shares a face with 1 Ba, edges with 6 Ba, and corners with 3 Na and 1 Ba. Through its 6 O, Ta shares faces with 8 Ba, and corners with 3 Na and 3 Ta (Ta–O–Ta 180°).", "The formation energy is relative to bcc Na, bcc Ba, Mn's fitted energy, bcc Ta and O₂'s fitted energy.", "Another structure of this formula, one from the Materials Project in space group P6_3/mmc, lies 20 meV per atom above the crystal.", "The magnetic order is undecided, since the lowest states are too close to rank with confidence.", "The gap depends on the order: in r²SCAN+U and on the same k-points, another state, with opposed spins and no net moment, has a gap that is 0.11 eV wider.", "Occupations of the d shells' natural orbitals, out of 1 for each spin, with U = 1.7 eV on Mn: Mn, majority 0.99 × 2, 0.49, 0.48 × 2 and minority 0.39 × 3, 0.26 × 2.", "The electrons with a U may settle in several states, and this is the lowest that a search found in this cell.", "The band gap is indirect, from Γ to L. Both edges of the gap belong to the majority spin. The least direct gap within one spin lies at a point near k = (0, 0.43, 0.03). Here k is in the reciprocal axes of the conventional cell."]}, "run_times": {"relaxation_and_ground_state": ["The learned potential PET-OMat, first guess at the structure, which DFT may not use (29 atoms): 17 s on 4 vCPUs (Intel Xeon).", "r²SCAN+U single point, 8 runs (29 atoms): from 22 s (36 k-points, light settings) to 56 s (36 k-points, spin-polarised, light settings) on 4 vCPUs (Intel Xeon), summing to 5.6 min.", "r²SCAN+U single point, 9 runs (spin-polarised): from 19 s (58 atoms, 16 k-points, light settings) to 1.9 min (58 atoms, 96 k-points) on 16 vCPUs (Intel Xeon), summing to 5.5 min.", "r²SCAN+U search for the lowest filling of the orbitals, 2 runs (29 atoms, 9 k-points, spin-polarised, light settings): 32 to 75 s each on 4 vCPUs (Intel Xeon).", "r²SCAN+U relaxation (29 atoms, 36 k-points, spin-polarised, 7 steps): 35 s on 16 vCPUs (Intel Xeon).", "r²SCAN+U single point with band energies, 4 runs (29 atoms, spin-polarised): from 35 s (36 k-points, bands at 14 k-points) to 96 s (192 k-points, bands at 22 k-points) on 16 vCPUs (Intel Xeon), summing to 5.2 min.", "r²SCAN+U+SOC single point with band energies (29 atoms, 36 k-points, bands at 14 k-points): 74 s on 16 vCPUs (Intel Xeon).", "Together these used 3.8 vCPU-hours."]}}